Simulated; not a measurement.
{"formula": "MnNi5", "space_group": "P-62m", "property": "relaxed structure and formation energy", "method": {"name": "r²SCAN", "program": "dft", "known_error": "On magnetic metals in our tests, it missed measured formation enthalpies by 0.08 eV per atom and volumes by 2% on average. Its competing phases and elements may have used one too. Put on one zero, their energies agreed within 0.13 meV per atom in nine of ten, but about one magnetic run in fifty ended in another state."}, "notes": ["A learned potential took the relaxation's first steps, and DFT finished it. No distortion of lower symmetry was looked for, except any that an order of spins or orbitals brings, so the crystal may be unstable against one.", "The hull is built from a list of measured and predicted phases of these elements, in the same method. Most of those were relaxed by a learned potential and then loosely by DFT, which in a few left the potential's cell as it was.", "In our tests the cohesive energies of 22 transition metals missed by 0.4 eV per atom on average, and a compound carries its elements' errors in proportion.", "The states at the Fermi level are averaged over about 0.1 eV.", "A label such as Ni1 counts that element's sites, in the structure's order.", "The formation energy is relative to antiferromagnetic δ-Mn (lower in r²SCAN than its usual form) and ferromagnetic fcc Ni.", "r²SCAN can give a metal moments that are too large, or that the real one lacks, and can choose the wrong order."], "structure": {"cell": {"a": 4.34, "c": 4.039}, "sites": [["Mn", "1a", 0, 0, 0], ["Ni", "2c", "1/3", "2/3", 0], ["Ni", "3g", 0.3466, 0, 0.5]], "relaxed_in": "r²SCAN", "before_relaxation": {"source": "a calculated one from the Alexandria database", "space_group": "P-62m", "cell": {"a": 4.364, "c": 4.083}, "sites": [["Mn", "1a", 0, 0, 0], ["Ni", "2c", "1/3", "2/3", 0], ["Ni", "3g", 0.3426, 0, 0.5]]}}, "values": {"formation_energy_eV_per_atom": -0.074, "energy_above_hull_meV_per_atom": 61, "cohesive_energy_eV_per_atom": 4.49, "band_gap_eV": 0.0, "states_at_fermi_level_per_eV_per_atom": 0.93, "unenhanced_sommerfeld_coefficient_mJ_per_K2_per_mol_of_atoms": 2.2, "density_g_per_cm3": 8.78, "volume_Å3_per_atom": 10.98, "magnetic_order": "ferromagnetic", "kind_of_order_is_decided_in_this_method": true, "net_moment_μB_per_formula_unit": 6.98, "dimensions_of_bonding": 3, "is_polar": false, "nearest_neighbours_Å": {"Ni–Ni": 2.46, "Mn–Ni": 2.51}, "neighbours": {"Mn": "12 Ni (6 at 2.51 and 6 at 2.52 Å) [anticuboctahedron]", "Ni1": "9 Ni (6 at 2.47 and 3 at 2.51 Å) and 3 Mn at 2.51 Å [anticuboctahedron]", "Ni2": "10 Ni (4 at 2.46, 4 at 2.47 and 2 at 2.61 Å) and 2 Mn at 2.52 Å [anticuboctahedron]"}, "lowest_mixture_of_other_formulas": [{"formula": "MnNi3", "space_group": "Pm-3m", "share_of_atoms": 0.667, "formation_energy_eV_per_atom": -0.203, "structure_is_from": "the Materials Project"}, {"formula": "Ni", "share_of_atoms": 0.333}], "energy_above_that_mixture_meV_per_atom": 61}, "notes_on_the_results": {"notes": ["Another structure of this formula, one from Alexandria in space group Cmmm, lies 55 meV per atom below the crystal. That structure has a formation energy of −0.129 eV per atom and 10.9 Å³ per atom, and is listed with 6 atoms in its primitive cell. On its own mesh of k-points, that structure's gap is zero in r²SCAN."]}, "run_times": {"relaxation_and_ground_state": ["The learned potential PET-OMat, first guess at the structure, which DFT may not use (6 atoms): 8 s on 4 vCPUs (AMD EPYC).", "r²SCAN single point, 5 runs (6 atoms, spin-polarised): from 10 s (162 k-points) to 37 s (12×12×12 k-mesh) on 4 vCPUs (AMD EPYC), summing to 1.8 min.", "r²SCAN single point, 4 runs (spin-polarised): from 20 s (12 atoms, 500 k-points, light settings) to 67 s (24 atoms, 360 k-points, light settings) on 16 vCPUs (AMD EPYC), summing to 2.6 min.", "r²SCAN relaxation (6 atoms, 9×9×9 k-mesh, spin-polarised, 5 steps): 29 s on 4 vCPUs (AMD EPYC).", "r²SCAN relaxation (12 atoms, 320 k-points, spin-polarised, 5 steps): 37 s on 16 vCPUs (AMD EPYC).", "r²SCAN single point, 2 runs (spin-polarised, light settings): 45 s (12 atoms, 405 k-points) and 3.5 min (6 atoms, 810 k-points) on 4 vCPUs (AMD EPYC).", "r²SCAN single point with band energies (6 atoms, 12×12×12 k-mesh, bands at 255 k-points, spin-polarised): 20 s on 16 vCPUs (AMD EPYC).", "Together these used 83 vCPU-minutes."]}}